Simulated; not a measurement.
{"formula": "NaI3O8", "space_group": "P-4", "property": "point defect", "of": {"defect": "interstitial Na"}, "method": {"name": "DD-RSH-CAM supercell at one k-point, with the atoms held where r²SCAN left them after a search in PBEsol, and corrected for its size", "program": "VASP 6.6.1, with our DFT code for the band gap and the permittivities, and pydefect 0.10.1 for the correction"}, "notes": ["Charges from +1 to −1 were calculated, in a supercell of 48 atoms whose images lie 10.0 Å apart. There, at one mean-value k-point, away from Γ, VASP relaxed seven defect structures with PBEsol, and then, with r²SCAN, the best at each charge that the defect held. A relaxation stops, often at its first step in the second functional, once it is predicted to gain under 4 meV more in the first or 8 meV in the second, and that gain is counted. One that runs out of steps may have up to 50 meV left. The size correction (after Kumagai and Oba) uses a static permittivity of 7.1 to 17.6 by axis.", "A charge more negative than 0 would be unusual for this defect, and isn't counted.", "Only its likeliest places were calculated, so a lower one may have been missed. Only the nearest neighbours are listed, so longer bonds may be left out.", "In our tests on nine oxides of Zn, Cd or main-group metals, DD-RSH-CAM's gap was always wider than the measured one, by 0.7 eV on average. So this gap may be too wide, and levels may lie nearer one edge or both than is given.", "The remaining notes are on the crystal's structure and ground state.", "The gap in r²SCAN is typically 20 to 30% too narrow, by our tests."], "caution": "Some of these results are doubtful; see the notes after them.", "structure": {"cell": {"a": 8.15, "c": 5.766}, "sites": [["Na", "1a", 0, 0, 0], ["Na", "1c", 0.5, 0.5, 0], ["I", "2g", 0, 0.5, 0.1059], ["I", "4h", 0.23, 0.2482, 0.613], ["O", "4h", 0.0133, 0.2257, 0.6583], ["O", "4h", 0.0891, 0.7343, 0.1412], ["O", "4h", 0.1675, 0.4472, 0.3017], ["O", "4h", 0.2682, 0.4272, 0.7873]], "relaxed_in": "r²SCAN", "starting_structure": "a calculated one from the Materials Project"}, "values": {"host_band_gap_eV": 6.08, "stable_charges": [1], "further_charges_may_be_stable": true, "transition_levels": []}, "ground_state": {"method": "r²SCAN", "program": "our DFT code", "energy_above_hull_meV_per_atom": 0, "magnetic_order": "none"}, "notes_on_the_results": {"notes": ["VASP then ran DD-RSH-CAM on three of the defect's structures and on the perfect cell, with the atoms held. Those are the states that were stable in r²SCAN or might become so, and the hybrid hasn't tested any other charge. The valence-band top is the perfect cell's highest level, moved by r²SCAN's step from its k-point to the true top, and the gap of 6.1 eV is DD-RSH-CAM's by our DFT code. These values leave out spin–orbit coupling, which narrows the ground state's gap by 0.09 eV. DD-RSH-CAM's share of exact exchange falls from 100% at short range to 27% at long range, which is the inverse of the crystal's electronic permittivity, and is half way between at 0.4 Å.", "The study in r²SCAN has these doubts. At a charge of −1, but for the move of the conduction-band bottom to HSE06's, electrons are bound hardly more deeply than in the perfect crystal, if at all, and may lie on the host. So that charge isn't counted. Whether a charge more negative than +1 is stable isn't known, since that turns on an energy that this method can't give. The hybrid ran only on its structures, so a level beside a charge of −1 isn't settled here either.", "As the Fermi level rises through the gap, the defect's charge seems to go from +1 to −1. (+1/−1) isn't settled, and came out 3.98 eV above the valence-band top and 2.10 eV below the conduction-band bottom. It takes more than one electron at once (negative U), and there the charge 0 lies 0.78 eV higher.", "Counting from the valence-band top, the study from r²SCAN's energies, in HSE06's gap of 4.6 eV, has (+1/−1) at 2.96 eV. That puts (+1/−1) 1.68 eV below HSE06's conduction-band bottom. Not all of that study's levels are settled.", "At a charge of +1, it has 5 O at 2.24 to 2.43 Å. At a charge of −1, it has 5 O at 2.22 to 2.37 Å, and one O atom has moved 1.2 Å towards it.", "At a charge of −1, DD-RSH-CAM leaves a force of 2.2 eV/Å, net of any in the perfect cell, on an atom, so that state might gain up to some tenths of an eV by relaxing.", "At a charge of −1 the defect has more electrons than its kind usually holds. The extra electrons may be trapped on the host's atoms beside it, and no run shows whether they would be lower if trapped far away."], "on_the_method": {"known_error": "This sort of defect wasn't checked systematically, but donors' levels deeper than 0.1 eV were 0.4 eV from measured ones on average, and anion vacancies' 0.2 eV."}}, "run_times": {"this_property": ["Our DFT code, r²SCAN DFPT permittivity and Born charges with their ground state (24 atoms, 24 k-points, further k-points of its own for the field's response): 26 s on 16 vCPUs (AMD EPYC).", "Our DFT code, RPA@r²SCAN dielectric matrix at one q-point with its ground state (24 atoms, 2 k-points, 1,598 empty bands, 150 eV screening cutoff): 73 s on 16 vCPUs (Intel Xeon).", "Our DFT code, DD-RSH-CAM single point (24 atoms, 16 k-points): 1.7 min on 16 vCPUs (Intel Xeon).", "Our DFT code, DD-RSH-CAM's screened stand-in single point with band energies (24 atoms, 16 k-points, bands at 2 k-points): 87 s on 16 vCPUs (Intel Xeon).", "Our DFT code, r²SCAN single point (24 atoms, 24 k-points): 20 s on 4 vCPUs (Intel Xeon).", "Our DFT code, HSE06 single point with band energies (24 atoms, 16 k-points, bands at 2 k-points): 1.9 min on 16 vCPUs (AMD EPYC).", "Our DFT code, r²SCAN single point with band energies (24 atoms, 54 k-points, bands at 4 k-points): 25 s on 4 vCPUs (AMD EPYC).", "Our DFT code, r²SCAN DFPT Γ-point phonons, permittivity and Born charges with their ground state (24 atoms, 24 k-points, 96-point k-mesh for the field's response in a reduced basis): 22 min on 16 vCPUs (Intel Xeon).", "pydefect, finite-size charge corrections, 9 runs: 1 to 4 s each on 4 vCPUs, summing to 20 s.", "Its runs, timed or not, include those on the perfect crystal, and the semilocal search for the defect's structures."]}}